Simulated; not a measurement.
{"title": "Diffusion of Ni through ZrC, by Zr vacancies", "series": ["Guests in ZrC, on the Zr site", "Ni in conducting carbides, on a metal's site"], "method": "Plane-wave PAW DFT in our DFT code, in a neutral periodic cell of the ideal crystal, of fixed size, at 0 K, with no zero-point energy or spin–orbit coupling. The learned potentials PET-MAD-S 1.6 and PET-OMat-S 1.0 proposed starting structures, and give none of the values. r²SCAN relaxed them with quicker settings: a 2×2×2 k-mesh, a smearing of 0.2 eV, coarser grids, larger cores for a host's late metals, and plane waves that fade out around 390 eV. r²SCAN's energies are single points at those structures, on a 5×5×5 mesh (interpolated from a coarser one) with that cutoff at 510 eV and a search for lower electronic and magnetic states, and are extrapolated from a smearing of 0.1 eV to none. PBEsol, RPBE and optB86b-vdW gave single points on the coarse mesh, with spin only where r²SCAN has moments and with those structures stretched to each one's own lattice, and take r²SCAN's correction for the mesh. HSE06 did likewise at r²SCAN's lattice, for r²SCAN's lowest form and highest saddle alone, though a hybrid on so coarse a mesh is unreliable in a conductor.", "search": "As the barrier was high, each potential led a search of its own. In the one that is kept, the potential found 70 forms and tried 204 paths between them. Over both, r²SCAN made 74 relaxations, screened the saddles that could matter by single points, and made 44 climbing-image elastic bands, from bent starts. No saddle's vibrations were calculated. The search allows one vacancy, within 6.0 Å of the guest, and at most one host atom on a wrong site, so it leaves out clusters of vacancies. This is diffusion through the perfect lattice, while in a real film grain boundaries are often much faster.", "definitions": "The migration barrier is the highest saddle of the lowest path found on which the guest can travel without end, over the defect's lowest form. The pair has to travel as a whole, so the vacancy must also get round the guest, or leave it and come back. A binding energy is positive where the two attract. The activation energies are the highest saddle over the lone guest on its site, with and without the cost of making the vacancy, and hold at low temperature while few guests are paired. But where a vacancy costs less than the binding energy, most guests on these sites are paired in equilibrium, so the one with equilibrium vacancies counts from the pair, and equals the migration barrier. Clusters aren't allowed for. A guest that prefers another sort of site has to pay that difference too. A removed host atom goes to a reservoir at either of two limits. Each is where the host meets that pure element (hexagonal close-packed Zr; diamond) or, if that comes first, where the other element's vacancies cost nothing. Each method has its own limits, which are named as in r²SCAN. These are outer bounds, which ignore antisites, the host's other compounds and any that the guest would form. A relaxation volume is by how much the defect would swell a free crystal, and directions are on the conventional cell's three axes.", "known_errors": "Against measurements, the main method's activation energies with equilibrium vacancies, taken at a pure element's chemical potential or midway between the two and not at these records' narrower limits, were 51% off on average (2.25 eV, and at worst 101% too high, for Mo in MoSi₂) for 10 cases in TiC, ZrC, NbC, NiAl, MoSi₂, TiSi₂, CoSi₂ and TiN, and 9 were too high. That misses our mark for the values. The other functionals erred alike. The cell's size and the search's limits explain a part. The rest, which wasn't tested, is probably that real samples are off stoichiometry, and diffuse by clusters of defects or along boundaries. So diffusion in a real film may be many decades faster. The barrier wasn't checked apart from the other terms. In tests, a final mesh 1.6 times as dense moved 9 barriers by 0.01 eV on average (0.4% of their size, and 0.03 eV at most), and 21 vacancies' formation energies by 0.03 eV on average (1.4% of their size, and 0.13 eV at most). Cells of twice the size moved 14 barriers by 0.09 eV on average (3.0% of their size, and 0.39 eV at most), and 12 vacancies' formation energies by 0.07 eV on average (2.3% of their size, and 0.29 eV at most). VASP in our DFT code's place moved 7 barriers by 0.01 eV on average (0.3% of their size, and 0.02 eV at most), and 4 vacancies' formation energies by 0.01 eV on average (0.3% of their size, and 0.02 eV at most). The search can miss a lower path or form. Of 53 routes that a test searched again, twice as hard and with other potentials, 4 ended with a saddle or a resting form over 0.1 eV lower, and 2 with one that much higher, by up to 23% of the barrier. Binding energies are less sure in proportion. The denser mesh moved 7 of them by 0.03 eV on average (9% of their size, and 0.06 eV at most), and the larger cells moved 10 by 0.04 eV (10%, and 0.14 eV at most).", "doubts": ["Some of these results are doubtful; see the notes after them."], "host": {"name": "ZrC", "structure": "rock salt", "space_group": "Fm-3m (225)", "r²SCAN lattice constants, Å": [4.712, 4.712, 4.712], "r²SCAN bulk modulus, GPa": 230, "supercell": "128 sites, at least 13.33 Å from their images", "formation energy, eV per atom": {"r²SCAN": -1.06, "PBEsol": -0.93, "RPBE": -0.92, "optB86b-vdW": -0.99}, "r²SCAN mean Bader charges, e": {"Zr": 2.0, "C": -2.0}, "r²SCAN chemical potentials, in eV from the pure elements'": {"Zr-rich (where C vacancies cost nothing)": {"Zr": -0.98, "C": -1.14}, "C-rich": {"Zr": -2.13, "C": 0.0}}}, "values": {"migration barrier, eV": {"r²SCAN": 4.66, "PBEsol": 4.67, "RPBE": 4.57, "optB86b-vdW": 4.42, "HSE06": 5.54}, "vacancy's formation energy, eV": {"against pure Zr": {"r²SCAN": 8.07, "PBEsol": 7.75, "RPBE": 7.06, "optB86b-vdW": 8.17}, "Zr-rich (where C vacancies cost nothing)": {"r²SCAN": 7.08, "PBEsol": 6.85, "RPBE": 6.09, "optB86b-vdW": 7.38}, "C-rich": {"r²SCAN": 5.94, "PBEsol": 5.88, "RPBE": 5.21, "optB86b-vdW": 6.19}}, "activation energy with equilibrium vacancies, eV": {"Zr-rich (where C vacancies cost nothing)": {"r²SCAN": 9.23, "PBEsol": 9.24, "RPBE": 8.37, "optB86b-vdW": 9.52}, "C-rich": {"r²SCAN": 8.08, "PBEsol": 8.27, "RPBE": 7.5, "optB86b-vdW": 8.34}}, "the lone vacancy": "It rebuilds itself, which gains 1.78 eV in r²SCAN with the quicker settings. Empty or shared sites: Zr, C, C. An atom of C lies off the sites, 1.35 Å from an atom of C. An atom of C lies off the sites, 1.35 Å from an atom of C.", "binding energy of the lowest pair, eV": {"r²SCAN": 2.52, "PBEsol": 2.28, "RPBE": 2.28, "optB86b-vdW": 2.27}, "activation energy at a fixed concentration of vacancies, eV": {"r²SCAN": 2.14, "RPBE": 2.28}, "the path's highest hop that moves the guest": {"in which": "the guest moves 4.15 Å", "its top over the lowest pair, eV": {"r²SCAN": 3.78, "PBEsol": 3.77, "RPBE": 3.62, "optB86b-vdW": 3.43}}, "directions": "That barrier is for travel in all three dimensions."}, "rates": {"about": "Each is log₁₀ of a rate in s⁻¹, as ν exp(−E/kT) with that functional's energy. ν is 3.9 THz, the frequency in a sine-shaped well of the limiting hop's r²SCAN height, length and mass. That leaves out the entropy and the number of equivalent hops, which can add two or more decades, and an error of 0.1 eV is 0.75 decades at 400 °C.", "one pair's passages over the highest saddle": {"100 °C": {"r²SCAN": -50.4, "PBEsol": -50.5, "RPBE": -49.1, "optB86b-vdW": -47.1}, "400 °C": {"r²SCAN": -22.3, "PBEsol": -22.4, "RPBE": -21.6, "optB86b-vdW": -20.5}, "800 °C": {"r²SCAN": -9.3, "PBEsol": -9.3, "RPBE": -8.9, "optB86b-vdW": -8.2}}}, "the lowest form, in r²SCAN": {"form": "The guest is on a site of Zr, 0.61 Å from its centre. Empty or shared sites: C (2.7 Å from the guest), C (2.7 Å from the guest), Zr (3.8 Å from the guest). An atom of C (1.8 Å from the guest) lies off the sites, 1.3 Å from an atom of C. An atom of C (4.4 Å from the guest) lies off the sites, 1.34 Å from an atom of C.", "guest's nearest atoms' distances, Å": {"C": [1.78, 2.02, 2.13, 2.14]}, "guest's Bader charge, e": 0.35, "guest's Bader volume, Å³": 13.0, "guest's moment, μB": 0.0, "relaxation volume, Å³": 3.0}, "the highest saddle, in r²SCAN": {"on a hop in which": "an atom of Zr moves 3.38 Å", "guest's nearest atoms' distances, Å": {"C": [1.9, 1.98, 2.1, 2.19, 2.21]}, "guest's Bader charge, e": 0.34, "guest's Bader volume, Å³": 11.5, "guest's moment, μB": 0.0, "relaxation volume, Å³": 1.0, "atoms around the guest (x y z from it, Å)": "C -1.63 0.96 0.18; C 1.94 0.29 0.27; C -0.47 -2.03 0.28; C -0.74 2.02 0.40; C -0.48 0.29 -2.14; Zr 1.85 -2.03 0.27; Zr 1.87 0.31 -2.11; C -2.89 0.48 0.33; Zr -0.50 -2.02 -2.09; Zr 1.83 2.60 0.33; Zr 1.95 0.32 2.62; Zr -1.61 1.36 2.54; Zr -0.53 2.63 -2.10; Zr -0.50 -2.13 2.62; Zr -2.81 -2.02 0.32; C 1.86 -2.04 -2.11"}, "path": {"about": "Energies here are r²SCAN's with the quicker settings, over form A, which is the lowest with the final ones. These hops can be repeated without end, and each round advances the guest by 1.67 Å along [1 0 1] on average.", "forms": {"A": {"energy, eV": 0.0, "form": "The guest is on a site of Zr, 0.61 Å from its centre. Empty or shared sites: C (2.7 Å from the guest), C (2.7 Å from the guest), Zr (3.8 Å from the guest). An atom of C (1.8 Å from the guest) lies off the sites, 1.3 Å from an atom of C. An atom of C (4.4 Å from the guest) lies off the sites, 1.34 Å from an atom of C."}, "B": {"energy, eV": 0.55, "form": "The guest is on a site of Zr, 0.61 Å from its centre. Empty or shared sites: C (2.7 Å from the guest), C (2.7 Å from the guest), Zr (3.8 Å from the guest). An atom of C (1.8 Å from the guest) lies off the sites, 1.31 Å from an atom of C. An atom of C (4.6 Å from the guest) lies off the sites, 1.52 Å from an atom of C."}, "C": {"energy, eV": 0.68, "form": "The guest lies off the sites, 0.77 Å from the nearest. Empty or shared sites: Zr (0.8 Å from the guest), C (2.5 Å from the guest), C (2.9 Å from the guest), Zr (3.8 Å from the guest). An atom of C (1.9 Å from the guest) lies off the sites, 1.39 Å from an atom of C. An atom of C (4.3 Å from the guest) lies off the sites, 1.34 Å from an atom of C."}, "D": {"energy, eV": 0.72, "form": "The guest is on a site of Zr, 0.64 Å from its centre. Empty or shared sites: C (2.4 Å from the guest), C (2.9 Å from the guest), Zr (3.7 Å from the guest). An atom of C (1.9 Å from the guest) lies off the sites, 1.47 Å from an atom of C. An atom of C (4.3 Å from the guest) lies off the sites, 1.34 Å from an atom of C."}, "E": {"energy, eV": 1.41, "form": "The guest is on a site of Zr, 0.3 Å from its centre. Empty or shared sites: C (2.7 Å from the guest), Zr (3.5 Å from the guest). An atom of C (4.3 Å from the guest) lies off the sites, 1.34 Å from an atom of C."}, "F": {"energy, eV": 1.54, "form": "The guest is on a site of Zr, 0.33 Å from its centre. Empty or shared sites: C (2.7 Å from the guest), Zr (3.5 Å from the guest). An atom of C (4.2 Å from the guest) lies off the sites, 1.34 Å from an atom of C."}, "G": {"energy, eV": 1.63, "form": "The guest is on a site of Zr, 0.37 Å from its centre. Empty or shared sites: C (2.6 Å from the guest), Zr (3.7 Å from the guest). An atom of C (3.8 Å from the guest) lies off the sites, 1.47 Å from an atom of C."}, "H": {"energy, eV": 1.05, "form": "The guest is on a site of Zr, 0.32 Å from its centre. Empty or shared sites: C (2.6 Å from the guest), Zr (3.6 Å from the guest). An atom of C (3.1 Å from the guest) lies off the sites, 1.34 Å from an atom of C."}, "I": {"energy, eV": 1.63, "form": "The guest is on a site of Zr, 0.48 Å from its centre. Empty or shared sites: C (2.6 Å from the guest), Zr (3.8 Å from the guest). An atom of C (1.8 Å from the guest) lies off the sites, 1.26 Å from an atom of C."}, "J": {"energy, eV": 2.24, "form": "The guest lies off the sites, 0.73 Å from the nearest. Empty or shared sites: Zr (0.7 Å from the guest), C (2.4 Å from the guest), Zr (3.8 Å from the guest). An atom of C (1.9 Å from the guest) lies off the sites, 1.34 Å from an atom of C."}, "K": {"energy, eV": 1.48, "form": "The guest is on a site of Zr, 0.66 Å from its centre. Empty or shared sites: C (2.7 Å from the guest), Zr (3.9 Å from the guest). An atom of C (1.9 Å from the guest) lies off the sites, 1.34 Å from an atom of C."}, "L": {"energy, eV": 1.52, "form": "The guest is on a site of Zr, 0.69 Å from its centre. Empty or shared sites: C (2.7 Å from the guest), C (2.8 Å from the guest), Zr (3.8 Å from the guest). An atom of C (1.9 Å from the guest) lies off the sites, 1.36 Å from an atom of C. An atom of C (2.1 Å from the guest) lies off the sites, 1.36 Å from an atom of C."}}, "hops": [{"from": "A", "to": "B", "in which": "an atom of C moves 0.8 Å", "top, eV": null, "note": "Its top wasn't converged in DFT, but was judged to lie below the highest."}, {"from": "B", "to": "A", "in which": "an atom of C moves 0.8 Å", "top, eV": null, "note": "Its top wasn't converged in DFT, but was judged to lie below the highest."}, {"from": "A", "to": "C", "in which": "an atom of C moves 0.78 Å and an atom of C moves 0.65 Å", "top, eV": null, "note": "Its top wasn't converged in DFT, but was judged to lie below the highest."}, {"from": "C", "to": "D", "in which": "an atom of C moves 0.48 Å", "top, eV": null, "note": "Its top wasn't converged in DFT, but was judged to lie below the highest."}, {"from": "D", "to": "E", "in which": "an atom of C moves 1.89 Å", "top, eV": 2.52}, {"from": "E", "to": "F", "in which": "an atom of C moves 1.29 Å", "top, eV": 2.09}, {"from": "F", "to": "G", "in which": "an atom of C moves 0.71 Å and an atom of C moves 0.67 Å", "top, eV": 2.02}, {"from": "G", "to": "H", "in which": "an atom of C moves 0.8 Å", "top, eV": null, "note": "Its top wasn't converged in DFT, but was judged to lie below the highest."}, {"from": "H", "to": "I", "in which": "an atom of C moves 1.86 Å", "top, eV": 2.6}, {"from": "I", "to": "J", "in which": "an atom of C moves 1.08 Å", "top, eV": null, "note": "Its top wasn't converged in DFT, but was judged to lie below the highest."}, {"from": "J", "to": "K", "in which": "an atom of C moves 1.12 Å", "top, eV": 2.58}, {"from": "K", "to": "L", "in which": "an atom of Zr moves 3.38 Å", "top, eV": 4.7}, {"from": "L", "to": "H", "in which": "the guest moves 4.15 Å", "top, eV": 3.82}, {"from": "H", "to": "G", "in which": "an atom of C moves 0.8 Å", "top, eV": null, "note": "Its top wasn't converged in DFT, but was judged to lie below the highest."}, {"from": "G", "to": "F", "in which": "an atom of C moves 0.71 Å and an atom of C moves 0.67 Å", "top, eV": 2.02}, {"from": "F", "to": "E", "in which": "an atom of C moves 1.29 Å", "top, eV": 2.09}, {"from": "E", "to": "D", "in which": "an atom of C moves 1.89 Å", "top, eV": 2.52}, {"from": "D", "to": "C", "in which": "an atom of C moves 0.48 Å", "top, eV": null, "note": "Its top wasn't converged in DFT, but was judged to lie below the highest."}, {"from": "C", "to": "A", "in which": "an atom of C moves 0.78 Å and an atom of C moves 0.65 Å", "top, eV": null, "note": "Its top wasn't converged in DFT, but was judged to lie below the highest."}]}, "notes_on_the_results": {"doubts": ["The search stopped with hops still untried that might give a lower path."]}, "run_times": ["r²SCAN relaxation of the perfect supercell, in our DFT code (128 atoms): 56 s on 16 vCPUs (AMD EPYC).", "r²SCAN single points at the full cutoff, on the fine mesh with a search for lower electronic states, and on the coarse mesh, in our DFT code, 2 runs (128 atoms): 635 to 1,271 s each on 16 vCPUs (AMD EPYC).", "single points in PBEsol, RPBE, optB86b-vdW, in our DFT code, 2 runs (128 atoms): 146 to 458 s each on 8 vCPUs (AMD EPYC, Intel Xeon).", "relaxations of a reference crystal or molecule in each functional, in our DFT code, 8 runs (1 to 8 atoms): 5 to 37 s each on 8 vCPUs (AMD EPYC).", "a search for forms and paths with the learned potential PET-OMat-S 1.0, which only proposes structures (127 atoms): 2,113 s on 8 vCPUs (Intel Xeon).", "a stretch of the search for the lowest path, which is many r²SCAN relaxations and elastic bands, in our DFT code, 9 runs (127 atoms): 2,792 to 6,956 s each on 16 vCPUs (AMD EPYC, Intel Xeon).", "a stretch of the search for the lowest path, which is many r²SCAN relaxations and elastic bands, in our DFT code, 2 runs (127 atoms): 9 to 2,589 s each on one H100.", "a search for forms and paths with the learned potential PET-MAD-S 1.6, which only proposes structures (127 atoms): 16,280 s on 8 vCPUs (AMD EPYC).", "r²SCAN single points at the full cutoff, on the fine mesh with a search for lower electronic states, and on the coarse mesh, in our DFT code, 4 runs (127 atoms): 34 to 44 s each on one H100.", "single points in PBEsol, RPBE, optB86b-vdW, in our DFT code, 2 runs (127 atoms): 12 to 37 s each on one H100.", "single points in HSE06, in our DFT code (127 atoms): 57 s on one H100.", "a search for single sites' forms with the learned potential PET-OMat-S 1.0, which only proposes structures, 2 runs (127 to 128 atoms): 85 to 346 s each on 4 vCPUs (AMD EPYC, Intel Xeon).", "r²SCAN relaxations of one site, in our DFT code, 2 runs (127 to 128 atoms): 143 to 669 s each on 8 vCPUs (AMD EPYC)."]}